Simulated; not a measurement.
{"formula": "CaFe3Ge2", "space_group": "P6_3/mmc", "property": "magnetic ground state among collinear orders", "method": {"name": "r²SCAN", "program": "dft", "known_error": "On metals of V to Ni other than oxides and halides in our tests, it told rightly whether a magnet has a net moment or is an antiferromagnet in 82 of 96, made strong magnets' net moments 14% too large on average, and gave moments to 13 of 22 that have no magnetic order. Its competing phases and elements may have used any of our builds. Put on one zero, their energies agreed within 0.13 meV per atom in nine of ten, but about one magnetic run in fifty ended in another state."}, "notes": ["The moments are spins alone, and a site's is that within a sphere whose radius is about 0.4 of its atom's shortest bond.", "A label such as Fe1 counts that element's sites, in the structure's order.", "Moments that are too large can reverse the polarisation's sign, as they do in iron.", "r²SCAN puts the magnetic metals Cr, Fe and Co too low in energy beside many of their compounds, so one that has been made can seem unstable, most of all where that element is among its competing phases.", "In our tests r²SCAN made most magnetic metals' net moments too large, a few by over half. A weak moment can be several times too large, and even a large one may not be real."], "caution": "Some of these results are doubtful; see the notes after them.", "values": {"magnetic_order": "ferromagnetic", "kind_of_order_is_decided_in_this_method": true, "net_moment_μB_per_formula_unit": 6.99, "magnetisation_T": 0.82, "site_moments_μB": {"Ca": -0.05, "Fe1": 2.81, "Fe2": 2.3, "Ge": -0.07}, "spin_polarisation_at_fermi_level_percent": -37, "list_of_orders": [{"order": "parallel spins", "energy_meV_per_magnetic_atom": 0}, {"order": "spins opposed in none of the Fe1–Fe2 pairs at 2.51 Å, none of the Fe2–Fe2 pairs at 2.98 Å and all at 5.18 Å", "energy_meV_per_magnetic_atom": 9.8}, {"order": "spins opposed in 1/3 of the Fe1–Fe2 pairs at 2.51 Å, 1/3 of the Fe2–Fe2 pairs at 2.98 Å and none at 5.18 Å", "energy_meV_per_magnetic_atom": 39}, {"order": "spins opposed in all of the Fe1–Fe2 pairs at 2.51 Å, none of the Fe2–Fe2 pairs at 2.98 Å and none at 5.18 Å", "energy_meV_per_magnetic_atom": 359}]}, "structure": {"cell": {"a": 4.035, "c": 14.069}, "sites": [["Ca", "2b", 0, 0, 0.25], ["Fe", "2a", 0, 0, 0], ["Fe", "4f", "1/3", "2/3", 0.066], ["Ge", "4f", "1/3", "2/3", 0.6092]], "relaxed_in": "r²SCAN", "starting_structure": "a calculated one from the Alexandria database"}, "ground_state": {"method": "r²SCAN", "program": "dft", "energy_above_hull_meV_per_atom": 50}, "notes_on_the_results": {"notes": ["By their coarse meshes of k-points, the list's energies can be several meV off.", "The polarisation is averaged over about 0.1 eV, and is negative since it favours the minority spin.", "This is the lowest state found from 20 collinear starts. The list's distances and energies, per Fe, are from rougher runs with fewer k-points, on the structure relaxed from parallel spins. With the two compared states relaxed and with the full k-points, the best other state lies 8.1 meV per Fe higher. The list leaves out further states, from +51 up."]}}